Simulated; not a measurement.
{"material": "amorphous Si₀.₇Zr₀.₃O₂ on monolayer WS₂", "family": "amorphous insulators on monolayer channels", "design": {"channel": "WS2", "host": "Si", "guest": "Zr", "share": 0.3, "nitrogen": 0}, "what": "one periodic stack of amorphous Si₀.₇Zr₀.₃O₂ and monolayer WS₂, with two interfaces", "formula": "W12Zr12H8O84S24Si28", "method": "A stack is periodic, with one perfect trigonal prismatic sheet of 12 formula units between the two faces of a film of the insulator. The film was melted and quenched alone by the learned potential PET-MAD, with every mass set to 25 u, and four hydrogens on each face, which extra anions balance (two H₂O in an oxide). Restraints kept it within 21 Å, the anions apart, and each hydrogen on an anion near its face. That potential, with D3's dispersion, laid the sheet on the film and set the stack's height. Then r²SCAN+rVV10 relaxed its atoms for up to about eight steps at Γ, and r²SCAN at one other k-point lined up the sheet and the film's middle by the potentials at their atoms. The insulator's edges are medians over 6 cells of the glass alone, which PET-MAD quenched and r²SCAN relaxed. They are from PBE0 with 1/ε∞ of exact exchange, in one snapshot of PET-MAD's zero-point and 300 K vibrations. The sheet is cut from the 2H crystal, as r²SCAN+rVV10 relaxes that. Its edges are the free sheet's in HSE06, each moved as spin–orbit coupling moves r²SCAN's. The code is our DFT code, but for the crystal, the spin–orbit shifts and the glass's ε∞, which are VASP's.", "check_against_measurements": {"summary": "This method failed its check, against 20 barriers for holes by photoemission on MoS₂ and WS₂ of one or more layers. A change of insulator was 1.31 eV off (root mean square), where 0.5 was allowed and predicting no change gives 1.28. The values were 1.0 eV off, and the worst, one each of TiO₂ and ZnO, 2.5 eV. Three changes of channel on silica were 0.95 eV off, against 0.57. Six conduction edges by internal photoemission were from 0.4 eV too low to 1.4 eV too high. These figures are from before hydrogen was tethered to the anions in the melt. The channel's gap, which the barrier for electrons subtracts, is unchecked, as are the density, the permittivity and the bonds.", "properties": {}}, "caveats": ["The barriers rest on the dipoles of the film's faces, which the potential and the assumed amount of hydrogen set, and the standard errors leave that out. The potential feels no long-range field, and nothing keeps a film unpolarised. So a stack's barriers are for the film's middle, between faces whose own can differ by 2 eV. An insulator that is grown on a sheet may meet it quite differently, and its screening of the sheet's gap isn't included.", "A stack has a gap if r²SCAN gives it over 0.3 eV at its one k-point. The others are averaged in, and the mean is unsound if they are the majority.", "By our own rule, a cell is partly crystallised if its cations' strongest Bragg peak is over half a perfect crystal's. Glassy ones have 0.15 to 0.4 of it, and some lie between.", "The hybrid's gaps of these glasses can miss those of real films by about 2 eV either way. Silica's is 9.9 eV against a measured 8.9 (Afanas'ev and Stesmans, 2000).", "The quick quench leaves defects in some films, such as molecules of water, or silicon with under four anions."], "against_photoemission": "This very pair wasn't compared. In the check's SiO₂ on monolayer WS₂, the barrier for holes is 0.97 eV above one group's measured value. In the check's SiO₂ on multilayer WS₂, the insulator's conduction edge over the channel's valence edge is 0.59 eV above one group's measured value, and the barrier for holes is 0.85 eV above one group's measured value. This design may miss by another amount.", "this_stack": {"electron_barrier_ev": 3.347, "hole_barrier_ev": 2.758, "r2scan_gap_at_one_k_point_ev": 2.497}, "mean_of_all_stacks": {"electron_barrier_ev": 2.302, "hole_barrier_ev": 3.799, "percent_with_a_gap": 100.0}, "partly_crystallised": false, "strongest_bragg_peak_of_the_cations": 0.267, "closest_pair_across_without_hydrogen": {"atoms": "S–O", "angstrom": 2.99}, "hydrogens_on_no_anion": 0, "oxygens_with_two_or_more_hydrogens": 1, "silicons_with_under_four_anions": 0, "quench_ps": 14.1, "structure_from_learned_potential": {"lattice_angstrom": [[10.97, 0.0, 0.0], [-5.485, 9.5, 0.0], [0.0, 0.0, 27.7]], "sites_fractional": [["W", 0.1691, 0.6517, 0.0505], ["S", 0.8354, 0.3181, 0.9944], ["S", 0.8346, 0.3168, 0.1065], ["W", 0.3351, 0.9843, 0.0504], ["S", 0.0017, 0.6507, 0.9943], ["S", 0.0027, 0.6525, 0.1068], ["W", 0.1676, 0.15, 0.0503], ["S", 0.8346, 0.8176, 0.9941], ["S", 0.8354, 0.8184, 0.107], ["W", 0.3352, 0.4844, 0.0506], ["S", 0.0012, 0.1511, 0.9942], ["S", 0.0022, 0.1515, 0.1069], ["W", 0.502, 0.8188, 0.0505], ["S", 0.1688, 0.4845, 0.9942], ["S", 0.1687, 0.4849, 0.1066], ["W", 0.5025, 0.3176, 0.0508], ["S", 0.1684, 0.9845, 0.9938], ["S", 0.1686, 0.9848, 0.1068], ["W", 0.6694, 0.6514, 0.0509], ["S", 0.3347, 0.3169, 0.9946], ["S", 0.3348, 0.3169, 0.1064], ["W", 0.8349, 0.9844, 0.0505], ["S", 0.5024, 0.6514, 0.9947], ["S", 0.502, 0.6518, 0.1067], ["W", 0.6677, 0.1502, 0.0505], ["S", 0.335, 0.8175, 0.994], ["S", 0.335, 0.8179, 0.107], ["W", 0.8358, 0.4847, 0.0511], ["S", 0.5021, 0.1516, 0.9941], ["S", 0.5015, 0.1513, 0.107], ["W", 0.0019, 0.8184, 0.0503], ["S", 0.6707, 0.4846, 0.9952], ["S", 0.6685, 0.4846, 0.1074], ["W", 0.0021, 0.3176, 0.0505], ["S", 0.6687, 0.9844, 0.994], ["S", 0.6686, 0.9845, 0.107], ["O", 0.3536, 0.2334, 0.7418], ["O", 0.3579, 0.4759, 0.1974], ["O", 0.6877, 0.8843, 0.7989], ["O", 0.3924, 0.8226, 0.4242], ["Si", 0.7335, 0.2745, 0.7583], ["O", 0.7596, 0.256, 0.7018], ["O", 0.7832, 0.1032, 0.627], ["O", 0.028, 0.7026, 0.5933], ["Si", 0.2406, 0.1549, 0.3642], ["Si", 0.7732, 0.0349, 0.7738], ["Zr", 0.5506, 0.5553, 0.8286], ["O", 0.8342, 0.7315, 0.7019], ["Si", 0.2782, 0.5637, 0.7756], ["Zr", 0.834, 0.2982, 0.3471], ["O", 0.0876, 0.8916, 0.6612], ["O", 0.4435, 0.5996, 0.3996], ["O", 0.1697, 0.8542, 0.4819], ["O", 0.3689, 0.3011, 0.3396], ["O", 0.5173, 0.5657, 0.5884], ["O", 0.0655, 0.1099, 0.8787], ["O", 0.1937, 0.66, 0.2738], ["O", 0.6356, 0.6096, 0.7647], ["O", 0.5126, 0.8874, 0.8621], ["O", 0.756, 0.5954, 0.5642], ["O", 0.533, 0.3641, 0.2361], ["Zr", 0.3321, 0.9636, 0.4422], ["Zr", 0.7358, 0.7951, 0.4545], ["O", 0.9921, 0.2501, 0.6895], ["O", 0.3303, 0.5139, 0.295], ["O", 0.7979, 0.4383, 0.382], ["O", 0.493, 0.9999, 0.66], ["Si", 0.8175, 0.9848, 0.6048], ["Zr", 0.3747, 0.8819, 0.8138], ["O", 0.6292, 0.8509, 0.3947], ["O", 0.0311, 0.0199, 0.7258], ["O", 0.9181, 0.0511, 0.5585], ["Si", 0.5987, 0.5459, 0.5435], ["O", 0.7528, 0.8631, 0.3156], ["Si", 0.1552, 0.8245, 0.6265], ["O", 0.7412, 0.6466, 0.3947], ["Si", 0.0077, 0.7404, 0.4727], ["Si", 0.4506, 0.0822, 0.6219], ["O", 0.1279, 0.0601, 0.3232], ["O", 0.9145, 0.8169, 0.4754], ["Si", 0.8239, 0.1611, 0.6811], ["Si", 0.8959, 0.5799, 0.5631], ["Si", 0.5527, 0.7069, 0.617], ["O", 0.9571, 0.1359, 0.2799], ["Si", 0.0036, 0.1726, 0.4161], ["O", 0.9296, 0.6699, 0.3272], ["O", 0.4322, 0.2042, 0.6501], ["O", 0.794, 0.0166, 0.8798], ["O", 0.2058, 0.7468, 0.6641], ["O", 0.5711, 0.4586, 0.6888], ["Si", 0.8617, 0.0959, 0.5116], ["O", 0.432, 0.1339, 0.4807], ["O", 0.2104, 0.6534, 0.8041], ["O", 0.8371, 0.4153, 0.5783], ["Si", 0.7511, 0.9648, 0.3572], ["O", 0.7668, 0.022, 0.7164], ["O", 0.1992, 0.1923, 0.241], ["O", 0.7124, 0.1379, 0.7891], ["Si", 0.6739, 0.4547, 0.2663], ["O", 0.5183, 0.4822, 0.9056], ["O", 0.976, 0.2961, 0.8668], ["O", 0.5263, 0.3705, 0.4315], ["O", 0.2936, 0.9586, 0.6], ["O", 0.962, 0.2814, 0.394], ["O", 0.3356, 0.6143, 0.7235], ["Si", 0.3426, 0.6668, 0.2854], ["O", 0.9867, 0.4831, 0.2003], ["Zr", 0.987, 0.5425, 0.2661], ["O", 0.6144, 0.6439, 0.4972], ["O", 0.4997, 0.384, 0.526], ["O", 0.5754, 0.1695, 0.5807], ["O", 0.8948, 0.9482, 0.6453], ["O", 0.7399, 0.9564, 0.4856], ["O", 0.8645, 0.4132, 0.7818], ["O", 0.4188, 0.7244, 0.6203], ["Zr", 0.3631, 0.3775, 0.2566], ["O", 0.4523, 0.3391, 0.8275], ["Si", 0.4392, 0.2222, 0.7894], ["O", 0.6851, 0.3258, 0.4995], ["O", 0.6264, 0.5342, 0.3081], ["O", 0.4562, 0.748, 0.2421], ["Zr", 0.3932, 0.7947, 0.6831], ["O", 0.9924, 0.5762, 0.876], ["Si", 0.6555, 0.8767, 0.8571], ["O", 0.1468, 0.3999, 0.7779], ["Si", 0.6618, 0.6256, 0.7069], ["O", 0.5989, 0.705, 0.6738], ["O", 0.8877, 0.0141, 0.3936], ["O", 0.4091, 0.7602, 0.3342], ["Si", 0.9437, 0.1378, 0.8571], ["O", 0.9787, 0.9172, 0.2515], ["O", 0.2797, 0.3235, 0.6766], ["O", 0.5927, 0.2795, 0.7656], ["Si", 0.7199, 0.2713, 0.5501], ["O", 0.1601, 0.2024, 0.4028], ["O", 0.4449, 0.8858, 0.7543], ["Si", 0.4549, 0.7523, 0.3886], ["O", 0.7171, 0.0863, 0.344], ["Zr", 0.8345, 0.7554, 0.2881], ["O", 0.952, 0.6062, 0.5077], ["O", 0.6778, 0.842, 0.5891], ["O", 0.3914, 0.5753, 0.8156], ["O", 0.9933, 0.3939, 0.3026], ["O", 0.8037, 0.5975, 0.2401], ["O", 0.64, 0.7297, 0.8738], ["Si", 0.4191, 0.3109, 0.6864], ["O", 0.7991, 0.191, 0.5307], ["Si", 0.0664, 0.0782, 0.2718], ["O", 0.9344, 0.1163, 0.7972], ["Zr", 0.5223, 0.4815, 0.3774], ["O", 0.3702, 0.0645, 0.8118], ["O", 0.756, 0.3768, 0.2856], ["Si", 0.8648, 0.6059, 0.3821], ["O", 0.9916, 0.1728, 0.474], ["Si", 0.5328, 0.3023, 0.4835], ["Si", 0.9576, 0.8927, 0.6863], ["Zr", 0.0175, 0.464, 0.8273], ["O", 0.2934, 0.0562, 0.3885], ["Zr", 0.1306, 0.2313, 0.7267], ["O", 0.9976, 0.6848, 0.4174], ["H", 0.2738, 0.4713, 0.1849], ["H", 0.9954, 0.2374, 0.2811], ["H", 0.9108, 0.4171, 0.18], ["H", 0.4439, 0.6867, 0.2152], ["H", 0.1608, 0.1704, 0.8682], ["H", 0.4552, 0.3893, 0.9181], ["H", 0.9881, 0.6034, 0.9087], ["H", 0.5282, 0.5523, 0.9292]]}, "structure_after_r2scan": {"lattice_angstrom": [[10.97, 0.0, 0.0], [-5.485, 9.5, 0.0], [0.0, 0.0, 27.7]], "sites_fractional": [["W", 0.177, 0.6505, 0.051], ["S", 0.8431, 0.3169, 0.9942], ["S", 0.8419, 0.314, 0.107], ["W", 0.3428, 0.9832, 0.0509], ["S", 0.0096, 0.6503, 0.9949], ["S", 0.0109, 0.6515, 0.1078], ["W", 0.1758, 0.1493, 0.0508], ["S", 0.8428, 0.8163, 0.9943], ["S", 0.8434, 0.8175, 0.108], ["W", 0.3431, 0.483, 0.051], ["S", 0.0092, 0.1495, 0.994], ["S", 0.0096, 0.1497, 0.1076], ["W", 0.5099, 0.817, 0.0508], ["S", 0.1766, 0.4835, 0.9941], ["S", 0.1761, 0.483, 0.1071], ["W", 0.5102, 0.3164, 0.0513], ["S", 0.1761, 0.983, 0.9942], ["S", 0.1766, 0.9838, 0.1078], ["W", 0.6773, 0.6501, 0.0515], ["S", 0.3429, 0.3157, 0.9946], ["S", 0.3428, 0.3158, 0.1075], ["W", 0.8428, 0.9832, 0.0508], ["S", 0.5104, 0.6499, 0.9948], ["S", 0.5096, 0.6502, 0.1076], ["W", 0.6755, 0.1489, 0.0506], ["S", 0.3431, 0.8169, 0.9941], ["S", 0.3435, 0.8169, 0.1077], ["W", 0.8439, 0.4834, 0.0517], ["S", 0.5093, 0.15, 0.9942], ["S", 0.5096, 0.1494, 0.1077], ["W", 0.0098, 0.8174, 0.0512], ["S", 0.679, 0.4833, 0.9956], ["S", 0.6767, 0.483, 0.1084], ["W", 0.0098, 0.3161, 0.0506], ["S", 0.6762, 0.9829, 0.9939], ["S", 0.676, 0.9829, 0.1075], ["O", 0.3666, 0.2217, 0.7386], ["O", 0.3415, 0.4718, 0.2004], ["O", 0.6911, 0.8862, 0.7977], ["O", 0.3873, 0.8222, 0.4253], ["Si", 0.7367, 0.2806, 0.7618], ["O", 0.7507, 0.2594, 0.7041], ["O", 0.7803, 0.1142, 0.627], ["O", 0.026, 0.6998, 0.5926], ["Si", 0.235, 0.151, 0.3641], ["Si", 0.7709, 0.0378, 0.7732], ["Zr", 0.552, 0.5543, 0.8268], ["O", 0.836, 0.7316, 0.6995], ["Si", 0.2827, 0.5696, 0.7753], ["Zr", 0.8287, 0.2973, 0.3475], ["O", 0.08, 0.9032, 0.6533], ["O", 0.4407, 0.6016, 0.4012], ["O", 0.1631, 0.8555, 0.4821], ["O", 0.363, 0.2956, 0.3392], ["O", 0.5112, 0.5711, 0.5878], ["O", 0.0796, 0.1115, 0.871], ["O", 0.1933, 0.6522, 0.2728], ["O", 0.6387, 0.6095, 0.7631], ["O", 0.5219, 0.8897, 0.8628], ["O", 0.7509, 0.5963, 0.566], ["O", 0.5297, 0.3623, 0.2347], ["Zr", 0.3282, 0.9642, 0.4436], ["Zr", 0.7276, 0.7933, 0.4531], ["O", 0.9858, 0.2545, 0.6912], ["O", 0.3348, 0.5122, 0.2994], ["O", 0.7917, 0.4384, 0.3818], ["O", 0.4895, 0.0068, 0.6598], ["Si", 0.8076, 0.9898, 0.6056], ["Zr", 0.3796, 0.8845, 0.8164], ["O", 0.6237, 0.8528, 0.3942], ["O", 0.0296, 0.0206, 0.7243], ["O", 0.9084, 0.05, 0.559], ["Si", 0.5946, 0.5483, 0.5444], ["O", 0.7468, 0.8606, 0.3152], ["Si", 0.1509, 0.8281, 0.6248], ["O", 0.7338, 0.6457, 0.3937], ["Si", 0.0007, 0.7429, 0.4719], ["Si", 0.4468, 0.0844, 0.6197], ["O", 0.1209, 0.0524, 0.324], ["O", 0.9089, 0.8208, 0.4737], ["Si", 0.8169, 0.1673, 0.6819], ["Si", 0.8908, 0.5804, 0.5628], ["Si", 0.5454, 0.7093, 0.6184], ["O", 0.9541, 0.1333, 0.2811], ["Si", 0.9978, 0.1694, 0.4157], ["O", 0.9234, 0.6694, 0.3266], ["O", 0.4251, 0.208, 0.6448], ["O", 0.8058, 0.0143, 0.8778], ["O", 0.1976, 0.7582, 0.6669], ["O", 0.5731, 0.4565, 0.6876], ["Si", 0.8554, 0.0934, 0.511], ["O", 0.427, 0.1367, 0.4811], ["O", 0.2141, 0.6561, 0.8051], ["O", 0.8332, 0.4154, 0.5768], ["Si", 0.7458, 0.964, 0.3562], ["O", 0.7583, 0.0259, 0.7159], ["O", 0.1973, 0.1893, 0.2428], ["O", 0.7101, 0.1391, 0.7907], ["Si", 0.6702, 0.4517, 0.2654], ["O", 0.5354, 0.4778, 0.9032], ["O", 0.9851, 0.295, 0.8673], ["O", 0.5198, 0.3729, 0.4315], ["O", 0.2921, 0.957, 0.5977], ["O", 0.9559, 0.2788, 0.3941], ["O", 0.3315, 0.6194, 0.7223], ["Si", 0.3421, 0.6617, 0.2868], ["O", 0.9834, 0.4709, 0.2016], ["Zr", 0.9858, 0.5402, 0.2661], ["O", 0.6117, 0.6441, 0.4973], ["O", 0.4965, 0.3858, 0.527], ["O", 0.5724, 0.169, 0.5786], ["O", 0.8795, 0.9503, 0.6471], ["O", 0.7325, 0.9545, 0.485], ["O", 0.8784, 0.4142, 0.7821], ["O", 0.4103, 0.7249, 0.6237], ["Zr", 0.361, 0.3748, 0.2575], ["O", 0.4287, 0.3366, 0.8249], ["Si", 0.4416, 0.2249, 0.7902], ["O", 0.6811, 0.3287, 0.4981], ["O", 0.6207, 0.5284, 0.3076], ["O", 0.459, 0.7422, 0.2443], ["Zr", 0.3854, 0.8031, 0.6847], ["O", 0.994, 0.5715, 0.8782], ["Si", 0.6627, 0.876, 0.8562], ["O", 0.1554, 0.4037, 0.7791], ["Si", 0.6634, 0.6241, 0.7053], ["O", 0.598, 0.7025, 0.6733], ["O", 0.8819, 0.0119, 0.3928], ["O", 0.4033, 0.7597, 0.3349], ["Si", 0.9526, 0.1382, 0.8546], ["O", 0.9748, 0.9149, 0.2512], ["O", 0.2812, 0.3274, 0.681], ["O", 0.6075, 0.3011, 0.7761], ["Si", 0.7165, 0.2723, 0.5483], ["O", 0.1547, 0.2003, 0.4021], ["O", 0.4459, 0.8887, 0.7558], ["Si", 0.4498, 0.7527, 0.3893], ["O", 0.7116, 0.0854, 0.3428], ["Zr", 0.8281, 0.7533, 0.2866], ["O", 0.9424, 0.6083, 0.5068], ["O", 0.665, 0.8488, 0.5905], ["O", 0.4022, 0.59, 0.8139], ["O", 0.9901, 0.3938, 0.3041], ["O", 0.7991, 0.5949, 0.2393], ["O", 0.6458, 0.7279, 0.8723], ["Si", 0.4196, 0.3093, 0.6857], ["O", 0.7947, 0.192, 0.5282], ["Si", 0.0627, 0.0746, 0.2726], ["O", 0.9353, 0.1219, 0.7943], ["Zr", 0.514, 0.4806, 0.3764], ["O", 0.3791, 0.0693, 0.8138], ["O", 0.7533, 0.3754, 0.2852], ["Si", 0.8583, 0.6061, 0.3814], ["O", 0.9864, 0.1671, 0.4737], ["Si", 0.5279, 0.3055, 0.4835], ["Si", 0.9534, 0.8956, 0.6841], ["Zr", 0.0264, 0.4658, 0.8294], ["O", 0.2899, 0.0544, 0.3891], ["Zr", 0.1236, 0.233, 0.7273], ["O", 0.9913, 0.6865, 0.4168], ["H", 0.2569, 0.466, 0.1877], ["H", 0.9916, 0.2347, 0.2822], ["H", 0.9081, 0.3948, 0.1839], ["H", 0.4403, 0.6817, 0.2165], ["H", 0.1747, 0.1824, 0.8633], ["H", 0.4646, 0.3855, 0.914], ["H", 0.9899, 0.6091, 0.909], ["H", 0.5481, 0.5485, 0.9268]]}, "definitions": "The barrier for holes is the channel's valence edge less the insulator's, and that for electrons is the insulator's conduction edge less the channel's. By our own rule, the glass's valence edge passes over one filled level for every 20 anions, which in oxides usually puts it 0.2 to 0.7 eV under the highest, and with nitrogen can put it further. Its conduction edge passes over up to as many empty levels that are spread over fewer than ten atoms.", "run_times": ["r²SCAN and HSE06 on the channel in our DFT code, 2 runs (3 to 12 atoms): 22 to 28 s each on 16 vCPUs (AMD EPYC, Intel Xeon).", "melt, quench and vibrations of the glass with PET-MAD, 6 runs (111 atoms): 1,100 to 2,789 s each on 4 vCPUs (AMD EPYC, Intel Xeon).", "r²SCAN relaxation of the glass in our DFT code, 6 runs (111 atoms): 137 to 367 s each on 16 vCPUs (AMD EPYC, Intel Xeon).", "levels of the glass in our DFT code, once with HSE06 and twice with dielectric-dependent PBE0, 6 runs (111 atoms): 236 to 490 s each on 16 vCPUs (AMD EPYC, Intel Xeon).", "melt and quench of the film with PET-MAD, 16 runs (132 atoms): 725 to 1,643 s each on 4 vCPUs (AMD EPYC, Intel Xeon).", "relaxation of the sheet on the film with PET-MAD and D3, 16 runs (168 atoms): 282 to 902 s each on 4 vCPUs (AMD EPYC, Intel Xeon).", "r²SCAN+rVV10 relaxation of the stack in our DFT code, 16 runs (168 atoms): 51 to 141 s each on 16 vCPUs (AMD EPYC, Intel Xeon)."]}